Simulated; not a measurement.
{"formula": "BaSnO3", "space_group": "Pm-3m", "property": "electric field gradients and quadrupole couplings", "method": {"name": "r²SCAN", "program": "dft", "known_error": "In our tests on 74 crystals, 83 quadrupole couplings of various elements lay typically 10% from the measured ones, and within 25% four times in five, though small ones can be far off."}, "notes": ["The gradients are for atoms at rest. Vzz is the tensor's principal value of largest size. A coupling is the size of eQVzz/h, for the isotope's tabulated quadrupole moment Q (Stone, IAEA, INDC(NDS)-0833, 2021).", "Spin–orbit coupling is left out, which can move the gradients at and beside Sn. In our tests it moved some heavy elements' by next to nothing, and Bi's in Bi₂Se₃ by over half.", "The remaining notes are on the crystal's structure and ground state.", "The gap of an oxide of Zn, Cd, In or tetravalent Sn in r²SCAN is often half the real one."], "structure": {"cell": {"a": 4.131}, "sites": [["Ba", "1a", 0, 0, 0], ["Sn", "1b", 0.5, 0.5, 0.5], ["O", "3c", 0, 0.5, 0.5]], "relaxed_in": "r²SCAN", "starting_structure": "a calculated one from the Open Quantum Materials Database"}, "values": {"sites": {"Ba": {"Vzz_1e21_V_per_m2": 0.0}, "Sn": {"Vzz_1e21_V_per_m2": 0.0}, "O": {"Vzz_1e21_V_per_m2": 10.5, "asymmetry": 0.0, "Vzz_axis": "along ⟨100⟩ (towards a neighbouring Sn)", "isotope": "17O", "quadrupole_coupling_size_MHz": 6.52, "highest_NQR_line_MHz": 1.96}}}, "measured": ["The measured quadrupole coupling of its O atoms is 6.1 MHz, for ¹⁷O, by nuclear magnetic resonance (quoted by Kinyanjui et al., Journal of Materials Chemistry A, 2016)."], "ground_state": {"method": "r²SCAN", "program": "dft", "energy_above_hull_meV_per_atom": 0, "magnetic_order": "none"}, "notes_on_the_results": {"notes": ["Among the atoms of O, Vzz lies along 3 different directions.", "By Löwdin's projections, O's p orbital along the axis of Vzz holds 1.52 electrons, and the two across it 1.78 each on average. These counts move charge from anions to cations, so they compare only between sites with like neighbours, and to about 0.03 electron. In our tests such counts followed large changes of a gradient, but not always those of about 10%.", "The remaining notes are on the crystal's structure and ground state.", "The crystal's relaxation began in space group Imma with 10 atoms in the primitive cell, and ended within 0.03 Å of the higher symmetry of space group Pm-3m."]}, "run_times": {"this_property": ["r²SCAN single point with electric field gradients (5 atoms, 9×9×9 k-mesh): 3 s on 4 vCPUs (AMD EPYC).", "r²SCAN single point (5 atoms, 9×9×9 k-mesh): 2 s on 4 vCPUs (AMD EPYC).", "Together these used 20 vCPU-seconds."]}}